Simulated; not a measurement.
{"material": "amorphous SiO₂/largely crystalline HfO₂ with an oxide layer of 75% Sr and 25% Mg", "family": "dipole layers between amorphous silica and largely crystalline hafnia", "design": {"dopant": "Mg", "codopant": "Sr", "share": 75}, "added_cations_1e14_per_cm2": {"Mg": 1.81, "Sr": 5.44}, "method": "Learned potentials made this structure. NEP89 quenched the two films, and PET-MAD relaxed them, and then, with every mass set to 25 u, melted the middle of the stack at 5000 K, held it at 3200 K for 4.5 ps, cooled it to 1400 K in 9 ps and then to 100 K, and relaxed it. r²SCAN at 500 eV (PAW, Γ point, dipole correction) then relaxed it for up to 12 steps, towards 0.12 eV/Å. Atoms tagged 0 stayed where the potentials put them, and those tagged 2 moved as one body. The undoped stacks' and crystalline oxides' values were calculated beforehand in the DFT code, with the same PAW files. A threshold shift is the vacuum step of a blank, which is the same stack with a layer of HfO₂, less this stack's.", "check_against_measurements": "This method missed its check: for six elements, differences between mean shifts were 0.32 V off, where 0.25 was allowed and predicting no change gives 0.44. That supports a large change's direction, and not its size. The other quantities are unchecked. Measured with Sr alone, in other stacks: the most negative of five caps of unknown dose (Kirsch et al., Applied Physics Letters, 2008), whose shifts were 0.25 to 0.6 V in size (Sivasubramani et al., VLSI Symposium 2007).", "limits": "There is no silicon channel, gate metal or fixed charge, and the layer was put at the interface by hand. The potentials have no explicit long-range electrostatics. PET-MAD's energies favour large dipoles more than r²SCAN's do, so it probably exaggerates differences between layers. The slab's free faces can set its gap. The melt's height is fixed by an assumed volume for each oxide, which the added thickness mostly repeats.", "note": "This is one small glass. Its step scatters from glass to glass by 0.6 to 1.2 V, depending on the layer, so only the mean of many is a prediction. A state's shares are as the DFT code divides it among the atoms, and another division would give other shares.", "zero_of_the_shifts": "The blank only adds HfO₂ to HfO₂, which should shift nothing, yet its vacuum step lies 0.26 ± 0.05 V from that of the stack with no layer, for an unknown cause. So the zero of these shifts is unsure by about that much, and those from the blank were mostly more negative than the measured ones.", "threshold_shift_of_all_cells_V": {"mean": -1.016, "standard_error": 0.078, "cells": 127, "mean_from_the_stack_with_no_layer": -0.744}, "r2SCAN": {"vacuum_step_hafnia_less_silica_eV": -1.286, "slab_gap_eV": 2.795, "highest_filled_state_shares": {"O": 0.93, "Si": 0.07, "Hf": 0.0, "Sr": 0.0, "Mg": 0.0}, "lowest_empty_state_shares": {"O": 0.59, "Si": 0.02, "Hf": 0.13, "Sr": 0.21, "Mg": 0.04}, "threshold_shift_V": 0.512, "largest_force_left_eV_per_angstrom": 0.088, "dopants": {"Mg": {"effective_coordination_number": 3.94, "oxygen_bond_angstrom": 1.972, "share_of_its_oxygens_on_Si": 0.5, "share_of_its_oxygens_on_Hf": 0.62}, "Sr": {"effective_coordination_number": 5.26, "oxygen_bond_angstrom": 2.478, "share_of_its_oxygens_on_Si": 0.61, "share_of_its_oxygens_on_Hf": 0.55}}, "Si_O_Si_bridges": 41, "oxygens_on_one_Si": 14, "O_O_bonds": 0}, "structure_from_the_learned_potentials": {"cell_angstrom": [10.5, 10.5, 29.0], "elements": "O O O O O O Si O O O O Si O Si O O O O O O Si Si O O O Si O O Si Si O O Si O O O Si Si O O O Si O Si O Si O O O O O Si Si Si O O Si Si O Si O Si O Si O O O Si O O O Si O O O Hf O O O Hf Hf Hf O O O Hf Hf O O O O O O O O O O O Hf O O Hf O Hf O Hf O O Hf Hf O O Hf O O Hf Hf Hf O O O O O Hf Hf Hf O O O O O O Hf O O O Hf Hf O O Hf Hf O O O O Sr Sr Mg O O O O Sr O Mg O Sr Sr Sr", "tags": "1000110101101101010001000110101111010011010010111001100011011011001000101211222212112122121222211111122121122121211221122221211112122112111222121111111111111111", "positions_angstrom": [[8.379, 4.822, 15.617], [0.661, 9.747, 8.244], [6.392, 0.08, 5.979], [7.056, 6.276, 7.869], [9.596, 1.821, 11.961], [7.102, 2.388, 11.591], [3.548, 4.322, 8.49], [0.814, 3.342, 10.753], [1.014, 5.761, 5.621], [1.793, 9.281, 10.749], [4.706, 6.288, 12.09], [2.032, 4.522, 5.92], [7.274, 4.778, 12.497], [5.54, 8.909, 9.526], [0.21, 8.219, 6.126], [8.644, 2.017, 9.5], [8.786, 9.761, 6.968], [3.686, 5.254, 9.779], [6.623, 9.384, 8.393], [3.448, 2.837, 9.138], [7.683, 5.137, 8.8], [3.115, 8.36, 13.612], [4.848, 4.446, 7.521], [6.923, 8.059, 6.043], [3.56, 4.6, 5.268], [10.262, 6.485, 9.646], [4.924, 3.71, 11.581], [0.083, 6.417, 8.032], [1.562, 10.218, 9.475], [8.781, 2.547, 7.993], [9.958, 6.93, 15.193], [2.63, 4.658, 12.147], [0.898, 8.367, 11.752], [7.998, 10.483, 11.149], [0.452, 0.403, 5.865], [0.734, 0.958, 10.085], [10.4, 6.648, 6.422], [6.131, 1.59, 6.546], [0.998, 5.717, 10.332], [3.086, 9.915, 13.264], [1.228, 3.154, 5.471], [1.101, 4.7, 11.568], [7.602, 1.926, 7.105], [0.953, 1.858, 6.432], [10.276, 7.772, 10.7], [5.069, 4.354, 5.914], [8.778, 5.856, 9.804], [4.334, 8.064, 9.117], [6.701, 4.37, 9.826], [2.431, 1.623, 7.041], [10.278, 2.245, 7.486], [0.637, 1.892, 11.375], [8.325, 1.526, 10.975], [3.51, 1.493, 8.234], [5.62, 2.829, 5.594], [5.017, 1.381, 7.7], [9.599, 5.688, 16.195], [6.536, 3.921, 11.386], [8.871, 6.285, 5.936], [4.005, 5.115, 11.363], [1.615, 1.607, 12.591], [7.275, 6.494, 6.277], [0.504, 4.825, 16.356], [6.502, 9.958, 11.505], [2.263, 4.556, 7.532], [8.531, 4.134, 7.861], [5.398, 10.436, 10.367], [10.399, 9.663, 6.798], [6.222, 5.468, 5.522], [3.064, 0.186, 9.043], [0.147, 9.148, 12.995], [7.186, 9.444, 6.858], [0.516, 10.437, 15.452], [4.029, 10.276, 23.72], [4.073, 9.336, 19.559], [7.761, 0.263, 17.57], [9.265, 2.629, 21.718], [7.525, 7.836, 23.674], [7.531, 10.279, 23.722], [5.776, 3.877, 23.302], [6.006, 2.58, 19.575], [7.528, 1.218, 22.197], [5.178, 7.297, 17.782], [7.797, 8.842, 14.455], [4.027, 2.583, 23.669], [0.699, 10.436, 17.477], [4.031, 6.463, 22.196], [9.278, 0.099, 21.908], [0.742, 9.273, 19.109], [4.026, 5.026, 23.728], [2.267, 1.306, 17.935], [2.271, 2.623, 21.717], [0.531, 5.023, 23.732], [9.273, 7.877, 21.717], [5.78, 0.1, 21.905], [7.58, 1.303, 20.113], [0.566, 1.376, 20.127], [2.563, 4.248, 18.593], [2.117, 2.546, 19.586], [9.545, 1.202, 17.985], [2.625, 9.331, 17.366], [5.781, 9.128, 23.294], [5.774, 2.626, 21.714], [3.883, 7.992, 16.275], [7.526, 5.028, 23.732], [9.281, 2.447, 19.598], [3.916, 5.797, 16.152], [0.521, 2.581, 23.673], [9.275, 3.878, 23.307], [5.828, 7.94, 19.596], [5.78, 5.347, 21.912], [4.02, 1.69, 19.922], [7.528, 6.466, 22.202], [7.286, 6.724, 20.091], [5.841, 1.314, 18.017], [2.282, 9.125, 23.295], [0.532, 6.46, 22.2], [9.632, 8.859, 14.964], [6.474, 8.412, 10.95], [2.287, 7.872, 21.71], [7.521, 2.585, 23.675], [4.035, 7.834, 23.668], [9.279, 5.351, 21.92], [2.302, 8.116, 19.535], [4.028, 1.214, 22.195], [0.808, 5.419, 18.405], [0.748, 6.658, 20.021], [7.033, 9.301, 18.762], [9.502, 6.201, 17.741], [0.536, 7.831, 23.667], [0.266, 3.796, 19.43], [2.28, 5.345, 21.91], [9.279, 9.13, 23.3], [7.334, 0.994, 15.805], [7.764, 3.354, 18.689], [0.529, 10.272, 23.726], [4.073, 5.563, 18.137], [4.065, 0.177, 18.086], [4.028, 6.648, 20.024], [2.276, 0.097, 21.906], [0.527, 1.213, 22.199], [2.277, 3.877, 23.302], [4.971, 9.777, 16.422], [5.781, 7.876, 21.71], [2.307, 6.836, 17.944], [5.96, 10.43, 12.921], [6.641, 7.059, 13.03], [1.961, 5.595, 14.537], [1.37, 0.095, 13.746], [2.12, 7.518, 12.517], [5.306, 4.071, 18.445], [9.267, 9.363, 16.968], [2.261, 7.997, 14.986], [9.15, 8.027, 19.282], [0.209, 4.881, 12.872], [6.273, 10.061, 14.82], [4.6, 8.011, 14.262], [8.962, 3.576, 13.644], [4.0, 1.231, 11.862], [6.684, 3.454, 16.528]]}, "structure_after_r2SCAN": {"cell_angstrom": [10.5, 10.5, 29.0], "elements": "O O O O O O Si O O O O Si O Si O O O O O O Si Si O O O Si O O Si Si O O Si O O O Si Si O O O Si O Si O Si O O O O O Si Si Si O O Si Si O Si O Si O Si O O O Si O O O Si O O O Hf O O O Hf Hf Hf O O O Hf Hf O O O O O O O O O O O Hf O O Hf O Hf O Hf O O Hf Hf O O Hf O O Hf Hf Hf O O O O O Hf Hf Hf O O O O O O Hf O O O Hf Hf O O Hf Hf O O O O Sr Sr Mg O O O O Sr O Mg O Sr Sr Sr", "tags": "1000110101101101010001000110101111010011010010111001100011011011001000101211222212112122121222211111122121122121211221122221211112122112111222121111111111111111", "positions_angstrom": [[8.249, 4.82, 15.471], [0.661, 9.747, 8.244], [6.392, 0.08, 5.979], [7.056, 6.276, 7.869], [9.527, 1.696, 11.951], [7.056, 2.335, 11.514], [3.548, 4.322, 8.49], [0.609, 3.317, 10.709], [1.014, 5.761, 5.621], [1.792, 9.204, 10.69], [4.57, 6.191, 12.192], [2.032, 4.522, 5.92], [7.213, 4.709, 12.469], [5.472, 8.899, 9.46], [0.21, 8.219, 6.126], [8.654, 1.965, 9.483], [8.786, 9.761, 6.968], [3.685, 5.258, 9.777], [6.623, 9.384, 8.393], [3.448, 2.837, 9.138], [7.683, 5.137, 8.8], [3.047, 8.349, 13.522], [4.848, 4.446, 7.521], [6.923, 8.059, 6.043], [3.56, 4.6, 5.268], [10.247, 6.471, 9.627], [4.883, 3.657, 11.541], [0.083, 6.417, 8.032], [1.577, 10.187, 9.461], [8.781, 2.547, 7.993], [9.853, 6.923, 15.059], [2.545, 4.514, 12.067], [0.859, 8.345, 11.7], [7.917, 10.407, 11.093], [0.452, 0.403, 5.865], [0.773, 0.921, 10.108], [10.4, 6.648, 6.422], [6.131, 1.59, 6.546], [0.984, 5.693, 10.294], [2.99, 9.902, 13.156], [1.228, 3.154, 5.471], [1.013, 4.656, 11.51], [7.602, 1.926, 7.105], [0.953, 1.858, 6.432], [10.236, 7.754, 10.661], [5.069, 4.354, 5.914], [8.771, 5.832, 9.81], [4.263, 8.096, 8.994], [6.676, 4.357, 9.795], [2.431, 1.623, 7.041], [10.278, 2.245, 7.486], [0.558, 1.867, 11.367], [8.271, 1.444, 10.932], [3.51, 1.493, 8.234], [5.62, 2.829, 5.594], [5.017, 1.381, 7.7], [9.492, 5.661, 16.033], [6.494, 3.867, 11.337], [8.871, 6.285, 5.936], [3.935, 5.044, 11.364], [1.536, 1.67, 12.603], [7.275, 6.494, 6.277], [0.382, 4.77, 16.164], [6.402, 9.932, 11.455], [2.263, 4.556, 7.532], [8.531, 4.134, 7.861], [5.338, 10.428, 10.295], [10.399, 9.663, 6.798], [6.222, 5.468, 5.522], [3.064, 0.186, 9.043], [0.1, 9.144, 12.921], [7.186, 9.444, 6.858], [0.435, 10.416, 15.378], [3.932, 10.241, 23.527], [3.992, 9.298, 19.434], [7.665, 0.26, 17.464], [9.169, 2.594, 21.525], [7.429, 7.801, 23.481], [7.435, 10.243, 23.53], [5.68, 3.842, 23.109], [5.913, 2.555, 19.394], [7.431, 1.183, 22.004], [5.112, 7.252, 17.609], [7.707, 8.834, 14.341], [3.93, 2.548, 23.476], [0.597, 10.43, 17.394], [3.935, 6.428, 22.004], [9.182, 0.064, 21.716], [0.63, 9.238, 18.998], [3.929, 4.991, 23.535], [2.175, 1.294, 17.769], [2.175, 2.588, 21.524], [0.435, 4.988, 23.539], [9.177, 7.842, 21.524], [5.684, 0.065, 21.712], [7.496, 1.267, 19.903], [0.466, 1.349, 19.923], [2.468, 4.213, 18.393], [2.013, 2.534, 19.405], [9.459, 1.211, 17.812], [2.525, 9.286, 17.305], [5.684, 9.093, 23.102], [5.678, 2.591, 21.521], [3.794, 7.98, 16.171], [7.43, 4.992, 23.539], [9.189, 2.453, 19.412], [3.863, 5.745, 15.979], [0.425, 2.546, 23.48], [9.179, 3.842, 23.114], [5.736, 7.9, 19.419], [5.683, 5.312, 21.72], [3.92, 1.658, 19.746], [7.432, 6.431, 22.009], [7.187, 6.676, 19.905], [5.73, 1.278, 17.862], [2.186, 9.09, 23.102], [0.436, 6.425, 22.007], [9.534, 8.854, 14.87], [6.331, 8.378, 10.923], [2.191, 7.837, 21.517], [7.424, 2.549, 23.482], [3.939, 7.798, 23.475], [9.183, 5.316, 21.727], [2.208, 8.087, 19.345], [3.932, 1.179, 22.002], [0.732, 5.389, 18.211], [0.667, 6.615, 19.826], [6.933, 9.266, 18.605], [9.412, 6.152, 17.582], [0.44, 7.796, 23.474], [0.18, 3.777, 19.25], [2.183, 5.31, 21.717], [9.183, 9.094, 23.107], [7.244, 0.976, 15.693], [7.658, 3.315, 18.482], [0.433, 10.237, 23.533], [3.985, 5.52, 17.953], [3.961, 0.16, 17.976], [3.93, 6.599, 19.833], [2.18, 0.062, 21.713], [0.431, 1.178, 22.006], [2.181, 3.841, 23.11], [4.849, 9.773, 16.31], [5.684, 7.84, 21.517], [2.228, 6.802, 17.741], [5.851, 10.467, 12.846], [6.57, 6.991, 12.999], [1.906, 5.578, 14.42], [1.295, 0.097, 13.692], [2.064, 7.471, 12.454], [5.198, 4.018, 18.256], [9.165, 9.341, 16.864], [2.186, 7.992, 14.891], [9.051, 7.97, 19.1], [0.126, 4.898, 12.806], [6.172, 10.039, 14.723], [4.534, 8.041, 14.176], [8.934, 3.518, 13.584], [3.896, 1.21, 11.75], [6.539, 3.421, 16.33]]}, "run_times": ["melt and quench of 2 cells with the learned potential PET-MAD, 64 runs (160 atoms): 2,063 to 6,401 s each on 4 vCPUs (AMD EPYC, Intel Xeon).", "r²SCAN relaxation, 127 runs (160 atoms): 87 to 799 s each on 16 vCPUs (AMD EPYC, Intel Xeon).", "HSE06 single point, 4 runs (160 atoms): 402 to 529 s each on 16 vCPUs (AMD EPYC)."]}